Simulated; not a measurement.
{"formula": "Mg2Ga2Se4S", "space_group": "P-3m1", "property": "one free layer's structure and bands, and the energy to peel it off the crystal", "method": {"name": "r²SCAN+rVV10, with HSE06 for the gap that is marked so", "program": "dft", "known_error": "In our tests its exfoliation energies lay within the wide scatter of measurements for three crystals and 35% under the one measurement for a fourth, the gaps of 11 monolayers were on average a fifth narrower than tunnelling spectra give on a substrate (which itself narrows them), and the ionisation energies of three dichalcogenides were within 0.15 eV of the usual values on a substrate, so that with the narrow gaps their affinities came out 0.4 to 0.6 eV too large, while wide-gap BN's ionisation energy was 1.5 eV too small. Those tests were all without HSE06."}, "notes": ["The layer's values leave out spin–orbit coupling.", "The shortest contact between the crystal's layers is Se–Se.", "The layer was relaxed with about 14 Å of vacuum between its images, keeping its symmetry, and wasn't tested for distortions or unstable vibrations. Its cell is converged to about 0.3% by its stress, with any steps made between relaxations in fixed cells.", "The space group and the ground state are the bulk crystal's, as are the sizes of the errors in the later notes, though their warnings about the method hold for the layer too.", "The remaining notes are on the crystal's structure and ground state.", "The gap in r²SCAN+rVV10 is typically 20 to 30% too narrow, by our tests."], "caution": "Some of these results are doubtful; see the notes after them.", "structure": {"free_layer": {"layer_group_in_its_standard_setting": "p-3m1", "cell": {"a": 3.838, "b": 3.838, "gamma": 120.0}, "columns": ["element", "x", "y", "height_Å"], "atoms": [["Mg", 0.3333, 0.6667, -1.486], ["Mg", 0.6667, 0.3333, 1.486], ["Ga", 0.6667, 0.3333, -5.197], ["Ga", 0.3333, 0.6667, 5.197], ["Se", 0.3333, 0.6667, -6.296], ["Se", 0.6667, 0.3333, -2.896], ["Se", 0.3333, 0.6667, 2.896], ["Se", 0.6667, 0.3333, 6.296], ["S", 0.0, 0.0, 0.0]], "relaxed_in": "r²SCAN+rVV10"}, "bulk_crystal": {"cell": {"a": 3.838, "c": 15.874}, "sites": [["Mg", "2d", "1/3", "2/3", 0.0936], ["Ga", "2d", "1/3", "2/3", 0.6725], ["Se", "2d", "1/3", "2/3", 0.3966], ["Se", "2d", "1/3", "2/3", 0.8175], ["S", "1a", 0, 0, 0]], "relaxed_in": "r²SCAN+rVV10", "starting_structure": "a calculated one, made by putting other elements into a structure from the Materials Project or the Crystallography Open Database and relaxing it with the learned potential PET-OMat"}}, "values": {"exfoliation_energy_meV_per_Å2": 15.9, "exfoliation_energy_meV_per_atom": 23, "layer_band_gap_eV": 1.38, "layer_gap_is_direct": true, "layer_valence_top_at": "Γ", "layer_conduction_bottom_at": "Γ", "layer_band_gap_hse06_eV": 1.85, "layer_ionisation_energy_eV": 5.3, "layer_electron_affinity_eV": 3.92, "layer_magnetic_order": "none", "layer_thickness_between_outermost_nuclei_Å": 12.59, "layer_strain_when_freed_percent": 0.0, "layer_spacing_in_the_crystal_Å": 15.87, "shortest_contact_between_layers_Å": 3.96}, "ground_state": {"method": "r²SCAN+rVV10", "program": "dft", "energy_above_hull_meV_per_atom": 21, "magnetic_order": "none"}, "notes_on_the_results": {"notes": ["Where the edges lie is less sure than the gap, since other valleys may come close.", "In HSE06, by the DFT code, at the same positions and without spin–orbit coupling, the layer's gap is 1.85 eV, direct or nearly so. The crystal's gap in HSE06 is 1.63 eV."]}, "run_times": {"this_property": ["r²SCAN+rVV10 single point, 6 runs (9 atoms): from 5 s to 10 s (both of those: 72 k-points) on 4 vCPUs, summing to 47 s.", "r²SCAN+rVV10 relaxation in a fixed cell, 2 runs (9 atoms, 36 k-points, cell with vacuum): 6 s (3 steps) and 14 s (5 steps) on 4 vCPUs.", "r²SCAN+rVV10 single point with band energies, 2 runs (9 atoms, 36 k-points, cell with vacuum): 8 s (bands at 6 k-points) and 15 s (bands at 37 k-points) on 4 vCPUs (AMD EPYC).", "HSE06 single point with band energies, 2 runs (9 atoms): 25 s (49 k-points, bands at 3 k-points, cell with vacuum) and 30 s (98 k-points, bands at 1 k-point) on 16 vCPUs (AMD EPYC).", "Together these used 21 vCPU-minutes."]}}